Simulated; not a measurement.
{"formula": "Y3RuGa3", "space_group": "C2/m", "property": "Bader charges", "method": {"name": "r²SCAN, with Bader's analysis of the density", "program": "our DFT code", "known_error": "In our tests on over 100 crystals, our DFT code's and VASP's mean charges of an element differed by 0.01 e in the median, and by about 0.3 e at most, in perchlorates, where our DFT code's match a calculation with all the electrons."}, "notes": ["Sites are numbered by element in the order of the structure's list, and are given only where an element's atoms differ by 0.05 e or more.", "A Bader charge is not an oxidation state: in a salt it's usually smaller, and in an alloy it also counts how the atoms share the space.", "Our own script averages the atoms' charges, and gives any maximum of the density on a bond between two like atoms of a non-metal or metalloid to those atoms.", "Electrons between the atoms, as in an electride, count as an atom's unless the density has a maximum there."], "structure": {"cell": {"a": 10.768, "b": 4.26, "c": 14.25, "beta": 110.2}, "sites": [["Y", "4i", 0.0326, 0, 0.3819], ["Y", "4i", 0.1045, 0, 0.9241], ["Y", "4i", 0.2437, 0, 0.2336], ["Ru", "4i", 0.2605, 0, 0.5941], ["Ga", "4i", 0.3612, 0, 0.4562], ["Ga", "4i", 0.3907, 0, 0.9235], ["Ga", "4i", 0.4601, 0, 0.7662]], "relaxed_in": "r²SCAN", "starting_structure": "a calculated one from the Alexandria database"}, "values": {"mean_charges_e": {"Y": 1.6, "Ru": -1.36, "Ga": -1.15}, "charges_of_unlike_sites_e": {"Y1": 1.63, "Y2": 1.58, "Y3": 1.59, "Ga1": -0.43, "Ga2": -1.57, "Ga3": -1.44}, "mean_basin_volumes_Å3": {"Y": 17.2, "Ru": 24.9, "Ga": 25.6}}, "ground_state": {"method": "r²SCAN", "program": "our DFT code", "energy_above_hull_meV_per_atom": 13, "magnetic_order": "none"}, "run_times": {"this_property": ["Our DFT code, r²SCAN single point with Bader charges (14 atoms, 288 k-points): 21 s on 16 vCPUs (AMD EPYC)."]}}